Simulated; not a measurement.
{"material": "amorphous SiO₂/largely crystalline HfO₂ with an oxide layer of 75% Rb and 25% Nb", "family": "dipole layers between amorphous silica and largely crystalline hafnia", "design": {"dopant": "Nb", "codopant": "Rb", "share": 75}, "added_cations_1e14_per_cm2": {"Nb": 1.81, "Rb": 5.44}, "method": "Learned potentials made this structure. NEP89 quenched the two films, and PET-MAD relaxed them, and then, with every mass set to 25 u, melted the middle of the stack at 5000 K, held it at 3200 K for 4.5 ps, cooled it to 1400 K in 9 ps and then to 100 K, and relaxed it. r²SCAN at 500 eV (PAW, Γ point, dipole correction) then relaxed it for up to 12 steps, towards 0.12 eV/Å. Atoms tagged 0 stayed where the potentials put them, and those tagged 2 moved as one body. The undoped stacks' and crystalline oxides' values were calculated beforehand in the DFT code, with the same PAW files. A threshold shift is the vacuum step of a blank, which is the same stack with a layer of HfO₂, less this stack's.", "check_against_measurements": "This method missed its check: for six elements, differences between mean shifts were 0.32 V off, where 0.25 was allowed and predicting no change gives 0.44. That supports a large change's direction, and not its size. The other quantities are unchecked. No measured shift was compared for Nb. No measured shift was compared for Rb.", "limits": "There is no silicon channel, gate metal or fixed charge, and the layer was put at the interface by hand. The potentials have no explicit long-range electrostatics. PET-MAD's energies favour large dipoles more than r²SCAN's do, so it probably exaggerates differences between layers. The slab's free faces can set its gap. The melt's height is fixed by an assumed volume for each oxide, which the added thickness mostly repeats.", "note": "This is one small glass. Its step scatters from glass to glass by 0.6 to 1.2 V, depending on the layer, so only the mean of many is a prediction. A state's shares are as the DFT code divides it among the atoms, and another division would give other shares.", "zero_of_the_shifts": "The blank only adds HfO₂ to HfO₂, which should shift nothing, yet its vacuum step lies 0.26 ± 0.05 V from that of the stack with no layer, for an unknown cause. So the zero of these shifts is unsure by about that much, and those from the blank were mostly more negative than the measured ones.", "threshold_shift_of_all_cells_V": {"mean": -1.664, "standard_error": 0.115, "cells": 126, "mean_from_the_stack_with_no_layer": -1.396}, "r2SCAN": {"vacuum_step_hafnia_less_silica_eV": -0.944, "slab_gap_eV": 1.568, "highest_filled_state_shares": {"O": 0.95, "Si": 0.05, "Hf": 0.0, "Rb": 0.01, "Nb": 0.0}, "lowest_empty_state_shares": {"O": 0.35, "Si": 0.02, "Hf": 0.02, "Rb": 0.01, "Nb": 0.59}, "threshold_shift_V": -0.478, "largest_force_left_eV_per_angstrom": 0.106, "dopants": {"Nb": {"effective_coordination_number": 4.09, "oxygen_bond_angstrom": 1.872, "share_of_its_oxygens_on_Si": 0.56, "share_of_its_oxygens_on_Hf": 0.33}, "Rb": {"effective_coordination_number": 5.7, "oxygen_bond_angstrom": 2.88, "share_of_its_oxygens_on_Si": 0.67, "share_of_its_oxygens_on_Hf": 0.3}}, "Si_O_Si_bridges": 44, "oxygens_on_one_Si": 8, "O_O_bonds": 0}, "structure_from_the_learned_potentials": {"cell_angstrom": [10.5, 10.5, 30.0], "elements": "O O Si O O O O O O Si Si O Si Si Si O O O Si O O O Si O O O Si Si O O Si O O O Si O Si O O Si O O O O O Si O Si O Si Si O O Si Si Si O O O O O Si O O O O Si Si O O O O Hf Hf O Hf O O Hf O Hf O O Hf Hf O Hf O Hf O O O O O O Hf O O O O O Hf O Hf O O Hf Hf O O Hf O O O O O O O O O Hf O O O O Hf O O Hf Hf Hf O O Hf O Hf Hf O O O O O Hf O O O O Rb Nb Rb Rb Rb O O O Rb Rb Nb O O", "tags": "1000010001111101010001000001111010010001110111011001110010010001001010101112121211112221212222111111221111212121222121221211221211112222222211221111111111111111", "positions_angstrom": [[5.472, 4.445, 10.439], [2.27, 1.735, 8.671], [4.449, 5.534, 6.474], [8.019, 7.15, 5.481], [8.524, 3.012, 6.706], [10.217, 5.293, 10.733], [5.318, 6.712, 5.733], [0.569, 9.319, 8.921], [6.514, 10.289, 7.971], [1.976, 1.96, 10.251], [2.233, 7.824, 12.326], [5.811, 8.529, 9.989], [2.739, 2.494, 14.229], [1.563, 0.388, 12.778], [6.81, 8.898, 8.789], [8.533, 2.644, 14.069], [5.598, 1.404, 6.108], [8.323, 9.062, 9.44], [6.651, 0.181, 6.373], [6.735, 7.722, 7.679], [9.37, 0.597, 8.125], [8.069, 9.896, 13.844], [8.494, 4.187, 7.818], [1.124, 5.967, 8.597], [9.398, 8.479, 7.172], [2.342, 7.92, 7.45], [1.857, 1.486, 7.083], [9.869, 3.713, 10.43], [3.248, 2.782, 10.922], [2.11, 6.792, 13.486], [7.758, 2.804, 12.678], [7.057, 4.287, 8.518], [4.296, 4.777, 12.58], [2.818, 5.676, 6.38], [5.484, 4.293, 8.863], [2.192, 3.6, 13.164], [4.62, 2.615, 6.606], [8.17, 0.663, 5.936], [8.886, 5.684, 7.402], [5.338, 8.144, 11.509], [1.614, 9.272, 12.883], [6.049, 6.679, 11.872], [1.88, 10.378, 6.852], [3.757, 8.062, 11.709], [0.716, 2.887, 10.601], [1.124, 6.018, 10.237], [4.791, 5.529, 8.069], [3.003, 4.123, 11.853], [5.937, 9.389, 12.359], [1.972, 9.331, 8.085], [1.638, 6.504, 7.13], [8.71, 3.085, 11.371], [0.342, 1.041, 13.603], [5.727, 5.071, 11.915], [9.27, 1.555, 6.802], [6.573, 7.714, 6.059], [1.271, 7.448, 10.983], [0.367, 1.914, 6.524], [4.869, 4.063, 5.874], [6.818, 1.447, 12.513], [4.868, 2.918, 8.208], [9.285, 6.987, 6.52], [3.149, 9.836, 9.077], [6.841, 4.196, 12.709], [9.59, 3.572, 8.846], [6.321, 9.27, 5.586], [6.716, 10.47, 13.338], [9.541, 9.507, 8.428], [1.722, 0.668, 11.183], [3.066, 2.214, 6.286], [2.362, 5.156, 10.815], [0.346, 6.641, 6.128], [1.355, 9.524, 20.334], [8.374, 4.194, 20.343], [8.324, 0.344, 18.864], [3.119, 0.652, 22.982], [6.607, 3.119, 20.593], [8.368, 9.744, 22.503], [4.884, 9.493, 20.393], [6.617, 7.339, 24.516], [10.104, 1.644, 18.966], [1.396, 2.781, 18.736], [8.343, 5.616, 18.862], [4.84, 4.189, 20.347], [10.118, 5.9, 22.993], [3.114, 4.526, 24.467], [8.372, 3.235, 24.089], [6.66, 0.39, 20.846], [4.87, 8.487, 24.087], [8.341, 2.852, 18.76], [1.37, 7.016, 22.701], [4.867, 1.77, 22.696], [4.869, 7.018, 22.698], [3.116, 9.776, 24.45], [4.221, 2.868, 14.879], [8.38, 9.533, 20.375], [1.382, 5.604, 18.871], [3.102, 8.358, 20.651], [4.881, 8.047, 18.835], [4.826, 2.823, 18.787], [10.117, 7.338, 24.516], [3.118, 5.899, 22.993], [3.101, 3.082, 20.576], [1.371, 4.159, 20.319], [3.13, 5.624, 20.842], [10.124, 0.394, 20.745], [6.618, 5.902, 22.99], [3.121, 1.592, 19.069], [10.122, 2.085, 24.51], [1.349, 0.292, 18.783], [8.368, 8.49, 24.088], [10.129, 8.347, 20.636], [8.373, 4.494, 22.51], [1.372, 1.77, 22.691], [1.364, 9.741, 22.503], [8.364, 8.065, 18.802], [6.621, 9.782, 24.459], [1.372, 8.047, 18.76], [4.874, 9.742, 22.504], [10.123, 4.528, 24.467], [10.123, 6.884, 19.28], [3.118, 2.082, 24.516], [6.618, 5.634, 20.856], [6.636, 8.36, 20.681], [4.864, 4.492, 22.51], [4.868, 3.235, 24.091], [4.954, 0.325, 18.955], [6.619, 4.528, 24.461], [3.131, 6.897, 19.297], [6.61, 6.904, 19.32], [6.607, 1.656, 19.142], [3.087, 0.383, 20.772], [8.367, 7.019, 22.699], [10.12, 0.65, 22.983], [6.618, 2.088, 24.512], [1.369, 8.485, 24.087], [6.618, 0.653, 22.984], [3.121, 7.336, 24.519], [10.118, 9.78, 24.458], [8.37, 1.77, 22.696], [10.108, 5.624, 20.833], [4.881, 5.603, 18.869], [1.371, 3.234, 24.089], [1.369, 4.49, 22.508], [3.546, 0.949, 16.914], [5.634, 0.197, 14.611], [1.678, 2.488, 15.418], [7.447, 4.307, 16.366], [10.204, 2.358, 15.185], [5.032, 0.84, 10.203], [1.948, 5.356, 15.688], [1.512, 9.78, 16.115], [10.119, 3.094, 20.506], [10.055, 4.041, 15.718], [9.911, 1.392, 16.743], [9.249, 8.129, 12.186], [7.929, 9.679, 16.459], [4.966, 1.408, 15.899], [2.914, 1.028, 13.532], [6.429, 1.731, 16.929]]}, "structure_after_r2SCAN": {"cell_angstrom": [10.5, 10.5, 30.0], "elements": "O O Si O O O O O O Si Si O Si Si Si O O O Si O O O Si O O O Si Si O O Si O O O Si O Si O O Si O O O O O Si O Si O Si Si O O Si Si Si O O O O O Si O O O O Si Si O O O O Hf Hf O Hf O O Hf O Hf O O Hf Hf O Hf O Hf O O O O O O Hf O O O O O Hf O Hf O O Hf Hf O O Hf O O O O O O O O O Hf O O O O Hf O O Hf Hf Hf O O Hf O Hf Hf O O O O O Hf O O O O Rb Nb Rb Rb Rb O O O Rb Rb Nb O O", "tags": "1000010001111101010001000001111010010001110111011001110010010001001010101112121211112221212222111111221111212121222121221211221211112222222211221111111111111111", "positions_angstrom": [[5.47, 4.417, 10.439], [2.27, 1.735, 8.671], [4.449, 5.534, 6.474], [8.019, 7.15, 5.481], [8.524, 3.012, 6.706], [10.236, 5.281, 10.734], [5.318, 6.712, 5.733], [0.569, 9.319, 8.921], [6.514, 10.289, 7.971], [1.982, 1.95, 10.238], [2.231, 7.793, 12.309], [5.805, 8.458, 9.954], [2.779, 2.446, 14.162], [1.59, 0.356, 12.714], [6.81, 8.898, 8.789], [8.545, 2.565, 13.995], [5.598, 1.404, 6.108], [8.32, 9.062, 9.438], [6.651, 0.181, 6.373], [6.735, 7.722, 7.679], [9.37, 0.597, 8.125], [8.14, 9.818, 13.608], [8.494, 4.187, 7.818], [1.124, 5.967, 8.597], [9.398, 8.479, 7.172], [2.342, 7.92, 7.45], [1.857, 1.486, 7.083], [9.885, 3.705, 10.42], [3.264, 2.766, 10.897], [2.065, 6.782, 13.485], [7.758, 2.762, 12.623], [7.057, 4.287, 8.518], [4.295, 4.772, 12.574], [2.818, 5.676, 6.38], [5.484, 4.293, 8.863], [2.196, 3.564, 13.121], [4.62, 2.615, 6.606], [8.17, 0.663, 5.936], [8.886, 5.684, 7.402], [5.333, 8.092, 11.471], [1.637, 9.248, 12.841], [6.07, 6.644, 11.869], [1.88, 10.378, 6.852], [3.764, 7.972, 11.714], [0.727, 2.88, 10.606], [1.143, 5.999, 10.228], [4.791, 5.529, 8.069], [3.018, 4.102, 11.826], [5.916, 9.366, 12.271], [1.972, 9.331, 8.085], [1.638, 6.504, 7.13], [8.707, 3.09, 11.333], [0.371, 1.018, 13.524], [5.73, 5.04, 11.91], [9.27, 1.555, 6.802], [6.573, 7.714, 6.059], [1.277, 7.427, 10.967], [0.367, 1.914, 6.524], [4.869, 4.063, 5.874], [6.827, 1.414, 12.411], [4.868, 2.918, 8.208], [9.285, 6.987, 6.52], [3.149, 9.836, 9.077], [6.837, 4.153, 12.701], [9.59, 3.572, 8.846], [6.321, 9.27, 5.586], [6.766, 10.422, 13.199], [9.541, 9.507, 8.428], [1.722, 0.646, 11.132], [3.066, 2.214, 6.286], [2.388, 5.141, 10.788], [0.346, 6.641, 6.128], [1.417, 9.402, 20.073], [8.433, 4.09, 20.083], [8.389, 0.245, 18.63], [3.183, 0.517, 22.712], [6.658, 3.006, 20.343], [8.432, 9.609, 22.233], [4.948, 9.377, 20.125], [6.681, 7.204, 24.247], [10.17, 1.545, 18.753], [1.462, 2.684, 18.499], [8.407, 5.514, 18.599], [4.901, 4.082, 20.073], [10.182, 5.764, 22.723], [3.178, 4.39, 24.197], [8.436, 3.1, 23.82], [6.721, 0.257, 20.586], [4.934, 8.352, 23.818], [8.404, 2.755, 18.525], [1.434, 6.881, 22.431], [4.931, 1.635, 22.427], [4.933, 6.883, 22.429], [3.18, 9.641, 24.18], [4.281, 2.813, 14.753], [8.442, 9.409, 20.111], [1.444, 5.499, 18.613], [3.16, 8.235, 20.388], [4.938, 7.95, 18.571], [4.881, 2.727, 18.515], [10.181, 7.203, 24.246], [3.182, 5.764, 22.724], [3.172, 2.964, 20.33], [1.436, 4.051, 20.061], [3.194, 5.503, 20.568], [10.189, 0.263, 20.495], [6.682, 5.767, 22.72], [3.178, 1.487, 18.834], [10.186, 1.95, 24.24], [1.415, 0.194, 18.544], [8.432, 8.354, 23.818], [10.193, 8.223, 20.369], [8.437, 4.359, 22.24], [1.436, 1.634, 22.421], [1.428, 9.606, 22.233], [8.431, 7.965, 18.524], [6.685, 9.646, 24.19], [1.432, 7.946, 18.482], [4.938, 9.607, 22.234], [10.187, 4.393, 24.198], [10.183, 6.772, 19.015], [3.182, 1.947, 24.247], [6.677, 5.516, 20.579], [6.701, 8.236, 20.412], [4.928, 4.357, 22.241], [4.932, 3.1, 23.822], [5.024, 0.225, 18.706], [6.683, 4.393, 24.192], [3.192, 6.792, 19.036], [6.672, 6.796, 19.051], [6.679, 1.552, 18.909], [3.157, 0.253, 20.512], [8.431, 6.883, 22.429], [10.184, 0.515, 22.714], [6.682, 1.953, 24.243], [1.433, 8.35, 23.818], [6.682, 0.518, 22.715], [3.185, 7.201, 24.249], [10.182, 9.644, 24.188], [8.434, 1.634, 22.427], [10.17, 5.506, 20.561], [4.943, 5.503, 18.595], [1.435, 3.099, 23.819], [1.433, 4.355, 22.238], [3.599, 0.813, 16.697], [5.726, 0.114, 14.495], [1.728, 2.44, 15.354], [7.47, 4.272, 16.17], [10.261, 2.322, 15.067], [4.974, 0.775, 10.167], [2.029, 5.271, 15.649], [1.573, 9.606, 15.933], [10.183, 2.985, 20.269], [10.111, 4.024, 15.547], [9.958, 1.314, 16.581], [9.207, 7.944, 12.062], [8.066, 9.62, 16.228], [5.03, 1.338, 15.744], [2.948, 0.986, 13.451], [6.523, 1.649, 16.725]]}, "run_times": ["melt and quench of 2 cells with the learned potential PET-MAD, 64 runs (160 atoms): 2,134 to 6,205 s each on 4 vCPUs (AMD EPYC, Intel Xeon).", "r²SCAN relaxation, 126 runs (160 atoms): 122 to 906 s each on 16 vCPUs (AMD EPYC, Intel Xeon).", "HSE06 single point, 4 runs (160 atoms): 405 to 897 s each on 16 vCPUs (AMD EPYC, Intel Xeon)."]}